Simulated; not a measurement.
{"formula": "LaSb3O9", "space_group": "Cmcm", "property": "surface energy and band edges", "of": {"face": "(1 0 0)", "termination": "2 O, with LaSb3O5 at 1.29 Å beneath it as cut"}, "method": {"name": "r²SCAN on a slab, with HSE06 for the band edges that are marked so", "program": "dft", "known_error": "In our tests on ten faces, ionisation energies were on average 0.4 eV off in HSE06 and 0.8 in r²SCAN, and up to 1.1 and 1.7 too low (MgO), and seven faces' affinities 0.3 and 0.4 eV off on average, and up to 0.9 and 1.2; the surface energy is untested."}, "notes": ["The band edges are the crystal's own, and leave out the face's states in the gap.", "The cut breaks 7.6 Sb–O (2.00 Å) bonds per nm², for the two new faces together.", "The slab is bare and stoichiometric. A learned potential (PET-OMat) chose its cut and starting positions, from which r²SCAN relaxed it, with its middle held. A reconstruction may have been missed.", "The values leave out spin–orbit coupling.", "The remaining notes are on the crystal's structure and ground state.", "The gap in r²SCAN is typically 20 to 30% too narrow, by our tests."], "caution": "Some of these results are doubtful; see the notes after them.", "values": {"surface_energy_J_per_m2": 1.21, "ionisation_energy_eV": 7.75, "electron_affinity_eV": 5.3, "ionisation_energy_hse06_eV": 8.65, "electron_affinity_hse06_eV": 5.13, "gap_at_face_eV": 1.57, "filled_surface_states_above_valence_top_eV": 0.72, "empty_surface_states_below_conduction_bottom_eV": 0.16, "tensile_surface_stress_averaged_over_directions_N_per_m": 0.2, "outer_atoms_move_out_from_slab_middle_A": {"O": 0.04}}, "structure": {"cell": {"a": 6.556, "b": 8.894, "c": 11.816}, "sites": [["La", "4c", 0, 0.2552, 0.25], ["Sb", "4a", 0, 0, 0], ["Sb", "8f", 0, 0.3783, 0.5917], ["O", "4c", 0, 0.5607, 0.25], ["O", "8f", 0, 0.1638, 0.6151], ["O", "8f", 0, 0.3961, 0.074], ["O", "16h", 0.196, 0.112, 0.0984]], "relaxed_in": "r²SCAN", "starting_structure": "a measured one from the Crystallography Open Database", "slab": {"atoms": 156, "thickness_A": 19.7, "surface_cell": {"a": 8.89, "b": 11.82, "gamma": 90.0}}}, "ground_state": {"method": "r²SCAN", "program": "dft", "energy_above_hull_meV_per_atom": 0, "magnetic_order": "none"}, "notes_on_the_results": {"notes": ["The surface stress isn't converged with thickness: a thinner slab gives 0.6 N/m.", "The remaining notes are on the crystal's structure and ground state.", "The crystal's relaxation began in space group P2_1/m with 26 atoms in the primitive cell, and ended within 0.03 Å of the higher symmetry of space group Cmcm."]}, "run_times": {"this_property": ["The learned potential PET-OMat, first guess at the structure, which DFT may not use (26 atoms): 8 s on 4 vCPUs (Intel Xeon).", "The learned potential PET-OMat, screening and relaxations of candidate slabs, 4 runs: from 2.2 min (at most 128 atoms, 1 face) to 12 min (at most 128 atoms, 13 faces) on 16 vCPUs (AMD EPYC), summing to 24 min.", "r²SCAN relaxation in a fixed cell, 6 runs (cell with vacuum): from 27 s (52 atoms, 6 k-points, 7 steps) to 1.7 min (156 atoms, 4 k-points, 7 steps) on 16 vCPUs (AMD EPYC), summing to 5.4 min.", "r²SCAN single point, 10 runs: from 13 s (52 atoms, 24 k-points) to 76 s (156 atoms, 6 k-points, cell with vacuum) on 16 vCPUs (AMD EPYC), summing to 5.4 min.", "r²SCAN single point, 2 runs (26 atoms): 25 s (40 k-points) and 28 s (48 k-points) on 4 vCPUs (AMD EPYC).", "r²SCAN single point with band energies, 3 runs (cell with vacuum): from 88 s (78 atoms, 8 k-points, bands at 18 k-points) to 3.0 min (156 atoms, 6 k-points, bands at 14 k-points) on 16 vCPUs (AMD EPYC), summing to 6.9 min.", "r²SCAN single point with band energies, 2 runs (26 atoms, bands at 1 k-point): 13 s (20 k-points) and 16 s (24 k-points) on 4 vCPUs (AMD EPYC).", "HSE06 single point, 4 runs: from 23 s (26 atoms, 24 k-points) to 4.8 min (104 atoms, 4 k-points, cell with vacuum) on 16 vCPUs (AMD EPYC), summing to 9.5 min.", "Together these used 14 vCPU-hours.", "These runs were for 3 cuts of its faces together."]}}